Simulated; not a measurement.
{"formula": "Na4Pa3UN8", "space_group": "R-3m", "property": "orbital make-up of the electronic states", "method": {"name": "r²SCAN, with Löwdin's projections of the states", "program": "our DFT code", "known_error": "In our tests on 61 crystals, our DFT code and VASP agreed within 0.05 eV on a centre and 1 point on a share nine times in ten, but another choice of orbitals often changes a share by 10 to 60% of itself, and typically moves a centre by 0.1 eV, or by 0.3 for an early metal's d and 0.7 for a metal's p."}, "notes": ["Our DFT code projects the states on free atoms' orbitals, made orthogonal by Löwdin's method, and our own script averages over energy, so counts and shares are approximate.", "A shell's centre is the mean energy of the middle 80% of its filled states, over all its element's atoms, and its marks are the means around their 10% and 90% points. Its count includes its share of the bonds, so a formally empty shell has one too.", "What a shell has below the lowest energy that is counted, as in the 2s bands of N, O and F, is left out, so its count can be short.", "Energies are from the valence-band top, and states are counted down to −12 eV. A shell may have gaps between its marks, so its centre is a mean and needn't be a level. Weight in a distant band can pull a mark far out, and the centre too.", "In reality the 5f states of Pa and U are much changed by spin–orbit coupling and by correlation, which are left out, so their figures are only a rough guide.", "The shares of the highest filled and the lowest empty state are means over any states that are degenerate with them. Those within 0.3 eV can differ, since a flatter band nearby can outweigh that state.", "The rest of the states lies in shells that aren't named, such as most elements' outer s, or in no orbital, as between the atoms. Most metals' empty p shells aren't projected on, so their neighbours' counts and shares take in part of that weight.", "The d shells of Pa and U are wide enough to take in part of the neighbours' states, so their weight in the filled states can be too high.", "The remaining notes are on the crystal's structure and ground state.", "Few compounds of Pa have been made, so a missing competing phase is likelier than usual.", "A partly filled 5f shell has several states in r²SCAN, and a calculation can end in one that is up to 0.1 eV per atom above the lowest, with another gap and another ranking of the magnetic orders. In our tests against measurement, r²SCAN bound U₂N₃ too strongly, by 0.12 to 0.15 eV per atom, though it had UN's formation energy right.", "The ground state's moments on uranium are the spins alone, without the orbital moments that spin–orbit coupling brings. The real moments on uranium, and their order, may be quite different, or they may vanish.", "r²SCAN puts the filled 5f levels of uranium too high and the empty ones too low, so the real gap may be much wider than r²SCAN's.", "With spin–orbit coupling a gap in r²SCAN is usually too narrow, so it needn't be nearer the real one than the gap without.", "r²SCAN can choose the wrong magnetic order, or give one to a crystal that really has none."], "caution": "The crystal's structure or ground state is in some doubt; see the notes after the results.", "values": {"filled_shells": {"Pa 6d": {"electrons_per_atom": 1.9, "centre_eV": -3.47, "lower_mark_eV": -4.6, "upper_mark_eV": -2.0}, "Pa 5f": {"electrons_per_atom": 1.5, "centre_eV": -2.23, "lower_mark_eV": -3.8, "upper_mark_eV": -1.5}, "U 6d": {"electrons_per_atom": 1.8, "centre_eV": -3.43, "lower_mark_eV": -4.5, "upper_mark_eV": -2.0}, "U 5f": {"electrons_per_atom": 2.7, "centre_eV": -1.42, "lower_mark_eV": -3.2, "upper_mark_eV": 0.0}, "N 2p": {"electrons_per_atom": 3.9, "centre_eV": -2.74, "lower_mark_eV": -4.2, "upper_mark_eV": -1.5}}, "shares_within_0.3_eV_of_the_valence_band_top_percent": {"U 5f": 93, "N 2p": 3, "Pa 5f": 2, "the rest": 2}, "shares_within_0.3_eV_of_the_conduction_band_bottom_percent": {"Pa 5f": 54, "U 5f": 33, "Pa 6d": 5, "N 2p": 3, "U 6d": 1, "the rest": 4}, "shares_of_the_highest_filled_state_percent": {"U 5f": 93, "N 2p": 4, "Pa 5f": 2, "the rest": 1}, "shares_of_the_lowest_empty_state_percent": {"Pa 5f": 43, "U 5f": 40, "Pa 6d": 8, "N 2p": 4, "U 6d": 1, "the rest": 5}}, "structure": {"cell": {"a": 7.12, "c": 16.874}, "sites": [["Na", "3a", 0, 0, 0], ["Na", "9e", 0.5, 0, 0], ["Pa", "9d", 0.5, 0, 0.5], ["U", "3b", 0, 0, 0.5], ["N", "6c", 0, 0, 0.2275], ["N", "18h", 0.1651, 0.8349, 0.5613]], "relaxed_in": "r²SCAN", "starting_structure": "a calculated one from the Alexandria database"}, "ground_state": {"method": "r²SCAN", "program": "our DFT code", "energy_above_hull_meV_per_atom": 0, "magnetic_order": "antiferromagnetic", "kind_of_order_is_decided_in_this_method": false}, "notes_on_the_results": {"notes": ["The remaining notes are on the crystal's structure and ground state.", "The magnetic order is undecided, since the lowest states are too close to rank with confidence."]}, "run_times": {"this_property": ["Our DFT code, r²SCAN single point with density of states (32 atoms, 5×5×5 k-mesh, 10×10×10 k-mesh for the density of states, spin-polarised): 7.5 min on 16 vCPUs (Intel Xeon)."]}}